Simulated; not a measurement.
{"step": "CH3C(CH3)O* + O* → CH3C(CH2)O* + OH*", "face": "W(110)", "about": "Part of a network of reactions for the thermal atomic layer deposition of W on itself. The slab was cut from the crystal at rev-vdW-DF2's lattice (a = 3.172 Å), and is 6.7 Å thick, with its lowest 50% of atoms held. In rev-vdW-DF2's tests of this slab with Cl, CO and an adatom, a finer k-mesh than the energies' moved an energy of adsorption by up to 0.04 eV (2.1%), a wider cell (where the site was the same) by 0.010 eV (0.5%), and more held layers by 0.02 eV (0.8%), where the percentages are of those energies' mean size.", "method": "Plane-wave PAW DFT in our DFT code. rev-vdW-DF2 made the structures and vibrations, from starts that learned potentials proposed, and r²SCAN+rVV10, optB88-vdW and RPBE are single points on those structures. optB88-vdW is close kin to rev-vdW-DF2, so their agreement shows little, and RPBE has no dispersion, so it binds large fragments too weakly. A star marks what is adsorbed. Each fragment is alone in its cell on a clean face, where a film that grows is crowded and rough. Energies are electronic, with no zero-point energy unless they say so. The slab is W64, with its lowest 32 atoms held, in a cell of 1.14 nm² by 25 Å, with a dipole correction. Its k-mesh is 3×3 for structures and 3×3 for energies, which are extrapolated from a Gaussian smearing of 0.2 eV. Each energy had a search for lower electronic states. rev-vdW-DF2's also tested for a magnet, and the other methods have spin only where it found one. Wavenumbers are with the slab held still, so by the reduced mass the stretch of a bond to one of its atoms is too low, by up to about half where that atom is much the lighter. Reactants and products are each at their lowest found, and apart, from runs that aren't among those timed here. Atoms count as bonded within 1.22 times the sum of their covalent radii plus 0.1 Å, and hollows of different stacking aren't told apart.", "search": "The learned potential PET-MAD began 18 scans and 40 guesses with the bonds half made, and refined the lowest, which it also tried at 24 other places. Another learned potential climbed from 32 copies of the lowest tops. DFT tried 3 of the lowest paths, and a lower one may exist. Moves between sites and conformers are taken to be faster than the step. One calculator jumped between all these structures, which is the likely cause of any warning on its trajectory's energy.", "known_errors": ["Against 15 barriers of small molecules on Ru, Rh, Ir and NiAl, derived from measurements (three are those of functionals that match molecular beams, one of them RPBE), the mean absolute error was 0.41 eV (46% of the mean size) in rev-vdW-DF2, 0.50 (55%) in r²SCAN+rVV10, 0.35 (39%) in optB88-vdW and 0.16 (18%) in RPBE. On average rev-vdW-DF2 put the 7 from the gas 0.56 eV (77%) too low, the 5 splittings on the surface 0.29 eV (31%) too low and the 3 recombinations 0.28 eV (22%) too high. In rev-vdW-DF2, 29 differences between them of over 0.2 eV (0.87 on average) were 58% off, and 86% had the right sign. So rev-vdW-DF2 missed our pass mark (0.2 eV and 25%, with differences under 50% off and 85% right in sign). RPBE met it. Trends between faces are barely tested. No measured case had a halogen, a precursor or a large ligand, or was on Mo or a silicide.", "A random 162 steps were searched again on PET-MAD alone, about three times as hard and from another seed. In rev-vdW-DF2 its top was over 0.1 eV lower (about 14% of a typical barrier) in 24, and that much higher in 11. Only 10 of the lower ones were converged saddles that lead to the products, and those were at most 0.5 eV lower.", "As a test of the program alone, VASP made r²SCAN+rVV10 single points on the same structures for 1099 steps of smaller fragments without spin. Its barriers differed from our DFT code's by a mean 0.004 eV (0.6% of their mean size), and by at most 0.03."], "outcome": "The top is a saddle that was converged on DFT's forces, with a negative curvature along its mode. DFT relaxations from its two sides gave the structures before and after it. Those could stop at 0.05 eV/Å, so either may be a shelf and no true minimum.", "top_above_the_reactants_eV": {"rev-vdW-DF2": 1.31, "r²SCAN+rVV10": 1.36, "optB88-vdW": 1.4, "RPBE": 1.41, "range": "0.10 eV, 7% of their mean size (0.09 eV without RPBE)"}, "reaction_energy_eV": {"rev-vdW-DF2": 0.56, "r²SCAN+rVV10": 0.53, "optB88-vdW": 0.67, "RPBE": 0.64, "range": "0.14 eV, 23% of their mean size (0.14 eV without RPBE)", "signs": "agree"}, "rates": {"about": "By transition-state theory, at kT/h over the highest in free energy of the top and the two sides, with no tunnelling, diffusion or count of equivalent paths. Where two fragments meet, a constant is per site, and is to be multiplied by both coverages. The adsorbate's atoms vibrate harmonically on a rigid slab, with imaginary modes and those under 50 cm⁻¹ raised to that, which understates the entropy of what is loosely bound.", "°C": [200, 300, 400], "forward": {"rev-vdW-DF2_zero_point_change_to_the_top_eV": -0.12, "rev-vdW-DF2_prefactor_over_the_top_at_300_°C_per_s": "2.1e+12", "log10_rate_constant_per_s": {"rev-vdW-DF2": [-0.4, 1.9, 3.4], "r²SCAN+rVV10": [-0.9, 1.4, 3.0], "optB88-vdW": [-1.3, 1.1, 2.8], "RPBE": [-1.4, 1.0, 2.7], "range": [1.0, 0.9, 0.7], "range_without_RPBE": [0.9, 0.8, 0.6]}}, "backward": {"rev-vdW-DF2_zero_point_change_to_the_top_eV": -0.1, "rev-vdW-DF2_prefactor_over_the_top_at_300_°C_per_s": "3.9e+12", "log10_rate_constant_per_s": {"rev-vdW-DF2": [5.7, 6.9, 7.8], "r²SCAN+rVV10": [4.8, 6.2, 7.2], "optB88-vdW": [6.0, 7.1, 7.9], "RPBE": [5.5, 6.8, 7.7], "range": [1.2, 0.9, 0.7], "range_without_RPBE": [1.2, 0.9, 0.7]}}}, "in_rev-vdW-DF2": {"apart": {"CH3C(CH3)O*": "C to 1 W; O to 3 W", "O*": "O to 3 W", "CH3C(CH2)O*": "C to 2 W; H to 1 W; C to 1 W; O to 2 W", "OH*": "O to 3 W"}, "along_the_path": {"before": {"eV_against_the_top_on_the_structures_mesh": -1.18, "parting_C6–H9_Å": 1.1, "forming_H9–O11_Å": 2.33, "bonded": "C to 1 W; O to 3 W (×2)"}, "top": {"eV_against_the_top_on_the_structures_mesh": 0.0, "parting_C6–H9_Å": 1.5, "forming_H9–O11_Å": 1.18, "bonded": "C to 1 W (×2); H to 1 W; O to 3 W (×2)"}, "after": {"eV_against_the_top_on_the_structures_mesh": -0.32, "parting_C6–H9_Å": 2.48, "forming_H9–O11_Å": 0.98, "bonded": "C to 1 W (×2); O to 3 W; O to 2 W"}}, "at_the_top": {"bonds_to_the_slab_Å": {"C5–W(s)": [2.19], "C6–W(s)": [2.4], "H9–W(s)": [2.03], "O10–W(s)": [2.09, 2.14, 2.46], "O11–W(s)": [2.07, 2.11, 2.34]}, "own_bonds_Å": {"C1–C5": 1.51, "C5–C6": 1.51, "C5–O10": 1.5, "H9–O11": 1.18}, "bader_charge_e": -1.95, "bader_charges_e": {"C1": 0.03, "C5": 0.1, "C6": -0.38, "O10": -1.07, "O11": -1.15}, "work_function_eV": {"clean": 5.02, "with_it": 4.53}, "d_band_centre_of_the_bonded_atoms_when_clean_eV": 0.0, "largest_move_of_a_slab_atom_Å": 0.15, "wavenumbers_cm-1": "1079i 114 154 170 213 247 252 338 352 387 480 489 518 564 629 674 900 932 1005 1048 1120 1126 1172 1343 1363 1416 1422 1569 2801 2895 2982 2993 3017", "structure_Å": "C1 0.00 0.00 3.26; H2 0.62 -0.86 2.98; H3 -0.97 -0.38 3.62; H4 0.49 0.54 4.09; C5 -0.23 0.92 2.09; C6 -0.95 2.21 2.39; H7 -0.35 2.78 3.14; H8 -1.91 1.98 2.87; H9 -1.00 3.62 1.90; O10 1.10 1.26 1.47; O11 -1.10 4.69 1.40; W(s) -0.61 0.16 0.07; W(s) -1.53 2.77 0.13; W(s) 2.23 0.14 0.04; W(s) 1.33 2.77 0.04; W(s) -2.46 5.41 0.03; W(s) 0.39 5.32 0.05"}}, "run_times": ["a search for a fragment's poses with the learned potential PET-MAD (74 atoms): 333 s on 16 vCPUs (AMD EPYC).", "a search for a step's saddles with the learned potential PET-MAD (75 atoms): 1,362 s on 16 vCPUs (AMD EPYC).", "rev-vdW-DF2 search for a saddle and its ends in our DFT code, with the learned potential PET-MAD choosing the steps (75 atoms): 4,481 s on 16 vCPUs (Intel Xeon).", "rev-vdW-DF2 relaxation of a slab in our DFT code (64 atoms): 78 s on 16 vCPUs (Intel Xeon).", "rev-vdW-DF2 single point on a slab in our DFT code, with a search for lower electronic states, 3 runs (64 to 75 atoms): 122 to 433 s each on 16 vCPUs (AMD EPYC, Intel Xeon).", "r²SCAN+rVV10 single point on a slab in our DFT code, with a search for lower electronic states, 2 runs (64 to 75 atoms): 151 to 590 s each on 16 vCPUs (AMD EPYC, Intel Xeon).", "optB88-vdW single point on a slab in our DFT code, with a search for lower electronic states, 2 runs (64 to 75 atoms): 45 to 70 s each on 16 vCPUs (AMD EPYC).", "RPBE single point on a slab in our DFT code, with a search for lower electronic states, 2 runs (64 to 75 atoms): 29 to 269 s each on 16 vCPUs (AMD EPYC, Intel Xeon).", "searches for saddles and their ends with a learned potential, and not DFT (75 atoms): 17 s on one shared H100.", "rev-vdW-DF2 force constants of an adsorbate by finite differences in our DFT code, 2 runs (75 atoms): 1,446 to 1,819 s each on 16 vCPUs (Intel Xeon)."]}